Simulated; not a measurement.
{"formula": "LaMnIrSi2", "space_group": "I-4m2", "property": "orbital make-up of the electronic states", "method": {"name": "r²SCAN, with Löwdin's projections of the states", "program": "our DFT code", "known_error": "In our tests on 61 crystals, our DFT code and VASP agreed within 0.05 eV on a centre and 1 point on a share nine times in ten, but another choice of orbitals often changes a share by 10 to 60% of itself, and typically moves a centre by 0.1 eV, or by 0.3 for an early metal's d and 0.7 for a metal's p."}, "notes": ["Our DFT code projects the states on free atoms' orbitals, made orthogonal by Löwdin's method, and our own script averages over energy, so counts and shares are approximate.", "A shell's centre is the mean energy of the middle 80% of its filled states, over all its element's atoms, and its marks are the means around their 10% and 90% points. Its count includes its share of the bonds, so a formally empty shell has one too.", "Energies are from the Fermi level, and states are counted down to −12 eV, or −17 for La 5d and Si 3p. A shell may have gaps between its marks, so its centre is a mean and needn't be a level. Weight in a distant band can pull a mark far out, and the centre too.", "Densities of states are of both spins, and are converged to about 5%, except beside narrow peaks and in dips. Those at the Fermi level are averaged over about 0.1 eV, so beside a steep edge they take in its tail.", "The rest of the states lies in shells that aren't named, such as most elements' outer s, or in no orbital, as between the atoms. Most metals' empty p shells aren't projected on, so their neighbours' counts and shares take in part of that weight.", "The d shell of La is wide enough to take in part of the neighbours' states, so its weight in the filled states and at the Fermi level can be too high.", "The f shell of La is empty in the free atom, so its count is mixed in from other states, and its weight in the filled states and at the Fermi level depends much on the projection.", "These states are calculated without spin–orbit coupling, which would split Ir 5d.", "The remaining notes are on the crystal's structure and ground state.", "r²SCAN can give a metal moments that are too large, or that the real one lacks, and can choose the wrong order."], "structure": {"cell": {"a": 4.09, "c": 10.578}, "sites": [["La", "2a", 0, 0, 0], ["Mn", "2c", 0, 0.5, 0.25], ["Ir", "2d", 0, 0.5, 0.75], ["Si", "4e", 0, 0, 0.3779]], "relaxed_in": "r²SCAN", "starting_structure": "a calculated one from the Open Quantum Materials Database"}, "values": {"filled_shells": {"La 5d": {"electrons_per_atom": 2.4, "centre_eV": -2.95, "lower_mark_eV": -8.2, "upper_mark_eV": -0.6}, "La 4f": {"electrons_per_atom": 0.2, "centre_eV": -2.27, "lower_mark_eV": -5.7, "upper_mark_eV": -0.4}, "Mn 3d": {"electrons_per_atom": 5.6, "centre_eV": -3.02, "lower_mark_eV": -4.8, "upper_mark_eV": -1.1}, "Ir 5d": {"electrons_per_atom": 8.1, "centre_eV": -3.4, "lower_mark_eV": -5.5, "upper_mark_eV": -1.4}, "Si 3p": {"electrons_per_atom": 3.0, "centre_eV": -3.63, "lower_mark_eV": -6.7, "upper_mark_eV": -1.1}}, "states_at_the_fermi_level_per_eV_per_atom": 0.35, "mean_states_per_eV_per_atom_in_ranges_from_the_fermi_level": {"−1.5 to 0 eV": 0.53, "−0.3 to 0 eV": 0.25, "0 to 0.3 eV": 0.41, "0 to 1.5 eV": 0.63}, "shares_at_the_fermi_level_percent": {"Mn 3d": 25, "La 5d": 22, "Ir 5d": 21, "Si 3p": 20, "La 4f": 3, "the rest": 9}, "states_at_the_fermi_level_per_eV_per_atom_of_its_element": {"La 5d": 0.37, "La 4f": 0.06, "Mn 3d": 0.43, "Ir 5d": 0.37, "Si 3p": 0.18}}, "ground_state": {"method": "r²SCAN", "program": "our DFT code", "energy_above_hull_meV_per_atom": 0, "magnetic_order": "antiferromagnetic"}, "notes_on_the_results": {"notes": ["Within 1.5 eV of the Fermi level the density of states, per eV and atom and averaged over about 0.1 eV, is highest (0.90) at +1.15 eV. Within 1.5 eV of the Fermi level it is lowest (0.24) at −0.20 eV."]}, "run_times": {"this_property": ["Our DFT code, r²SCAN single point with density of states (10 atoms, 405 k-points, 2,601-point k-mesh for the density of states, spin-polarised): 3.2 min on 16 vCPUs (AMD EPYC)."]}}